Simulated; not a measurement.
{"formula": "C15H18O3", "space_group": "C2", "property": "effective masses", "method": {"name": "r²SCAN+rVV10 without spin–orbit coupling or phonons, as the bare bands' conductivity masses, averaged over each edge's carriers at 300 K", "program": "The DFT code and BoltzTraP2 26.3.1"}, "notes": ["A carrier's mass is the harmonic mean over directions.", "The distance to the next band is the least at one k-point, among the states within 0.1 eV of the edge.", "Values are capped at 50 mₑ. A heavier mass is only rough, and the interpolation's noise can make it far too light.", "Coordinates of k are in the reciprocal axes of the conventional cell.", "The remaining notes are on the crystal's structure and ground state.", "In a crystal of molecules, the gap in r²SCAN+rVV10 was typically 35 to 45% narrower than by G₀W₀ in our tests."], "values": {"electron_mass_mₑ": 3.7, "electron_masses_by_direction_mₑ": {"along b": 1.9, "along a": 3.4, "normal to the ab plane": "over 50"}, "electron_density_of_states_mass_mₑ": 4.1, "effective_density_of_conduction_states_at_300_K_per_cm3": 2.1e+20, "conduction_bottom_at": "zone-boundary point k = (1, 0, −0.5)", "distance_to_the_next_conduction_band_eV": 0.57, "hole_mass_mₑ": 5.6, "hole_masses_by_direction_mₑ": {"along b": 2.0, "at 13° from a": 31, "at 13° from the normal to the ab plane": "over 50"}, "hole_density_of_states_mass_mₑ": 6.0, "effective_density_of_valence_states_at_300_K_per_cm3": 3.7e+20, "valence_top_at": "zone-boundary point k = (0, 0, 0.5)", "distance_to_the_next_valence_band_eV": 0.42}, "structure": {"cell": {"a": 15.551, "b": 7.185, "c": 10.956, "beta": 103.61}, "sites": [["C", "4c", 0.0286, 0, 0.1848], ["C", "4c", 0.0396, 0.7676, 0.3582], ["C", "4c", 0.0563, 0.8027, 0.2265], ["C", "4c", 0.1209, 0.3537, 0.005], ["C", "4c", 0.1272, 0.8023, 0.445], ["C", "4c", 0.1329, 0.3916, 0.7271], ["C", "4c", 0.1425, 0.3663, 0.5956], ["C", "4c", 0.1573, 0.7692, 0.2473], ["C", "4c", 0.1926, 0.3254, 0.961], ["C", "4c", 0.1942, 0.808, 0.3862], ["C", "4c", 0.1981, 0.3306, 0.406], ["C", "4c", 0.2023, 0.2997, 0.8293], ["C", "4c", 0.2036, 0.8699, 0.1609], ["C", "4c", 0.2133, 0.3341, 0.547], ["C", "4c", 0.2172, 0.8248, 0.9568], ["H", "4c", 0.0137, 0.8551, 0.6237], ["H", "4c", 0.0187, 0.6227, 0.3645], ["H", "4c", 0.0428, 0.0139, 0.8255], ["H", "4c", 0.0396, 0.7249, 0.9167], ["H", "4c", 0.0441, 0.0334, 0.0953], ["H", "4c", 0.0621, 0.0997, 0.2553], ["H", "4c", 0.0556, 0.365, 0.9432], ["H", "4c", 0.0677, 0.3385, 0.7323], ["H", "4c", 0.0806, 0.387, 0.5261], ["H", "4c", 0.1268, 0.372, 0.1048], ["H", "4c", 0.1356, 0.8153, 0.5455], ["H", "4c", 0.1309, 0.5409, 0.7479], ["H", "4c", 0.129, 0.3598, 0.3615], ["H", "4c", 0.1649, 0.62, 0.2308], ["H", "4c", 0.2024, 0.1493, 0.8103], ["H", "4c", 0.2034, 0.0213, 0.1737], ["H", "4c", 0.2162, 0.1955, 0.3734], ["H", "4c", 0.2389, 0.4345, 0.3737], ["O", "4c", 0.0128, 0.67, 0.1365], ["O", "4c", 0.1578, 0.8352, 0.0292], ["O", "4c", 0.1939, 0.8175, 0.8434]], "relaxed_in": "r²SCAN+rVV10", "starting_structure": "a measured one from the Crystallography Open Database"}, "ground_state": {"method": "r²SCAN+rVV10", "program": "dft", "energy_above_hull_meV_per_atom": 182, "magnetic_order": "none"}, "notes_on_the_results": {"notes": ["Electrons, whose edge lies at the zone-boundary point k = (1, 0, −0.5): 1.95 mₑ along b, 3.44 along a and 200 normal to the ab plane, with a harmonic mean of 3.71. Their density-of-states mass, with all bands and valleys, is 4.10 mₑ. At the edge's own wavevector, the next band lies 0.80 eV higher. Among the states within 0.1 eV of the edge, that vertical distance falls to about 0.57 eV.", "Holes, whose edge lies at the zone-boundary point k = (0, 0, 0.5): 2.04 mₑ along b, 31.0 at 13° from a and 65 at 13° from the normal to the ab plane, with a harmonic mean of 5.58. Their density-of-states mass, with all bands and valleys, is 6.03 mₑ. At the edge's own wavevector, the next band lies 0.61 eV lower. Among the states within 0.1 eV of the edge, that vertical distance falls to about 0.42 eV."], "on_the_method": {"known_error": "We have no test on crystals of molecules or on bands as narrow as its electrons' and holes', whose masses depend strongly on the functional, and whose real carriers often hop as small polarons."}}, "run_times": {"this_property": ["r²SCAN+rVV10 single point with band energies, 4 runs (72 atoms, 24 k-points): from 38 s (bands at 32 k-points) to 2.4 min (bands at 320 k-points) on 16 vCPUs, summing to 5.7 min.", "BoltzTraP2, band interpolation and Boltzmann transport (72 atoms, 4 bands, 208 irreducible k-points): 4 s on 4 vCPUs (AMD EPYC).", "Together these used 92 vCPU-minutes."]}}